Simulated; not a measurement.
{"formula": "PdTiO4", "space_group": "I4_1md", "property": "point defect", "of": {"defect": "interstitial O"}, "method": {"name": "r²SCAN supercell at one k-point, searched from several starting structures in PBEsol, corrected for its size, and set against HSE06's band edges", "program": "VASP 6.6.1, with our DFT code for the band edges and the permittivity, and pydefect 0.10.1 for the correction"}, "notes": ["Charges from 0 to −2 were calculated, in a supercell of 96 atoms whose images lie 11.0 Å apart. There, at one mean-value k-point, away from Γ, VASP relaxed eight defect structures with PBEsol, and then, with r²SCAN, the best at each charge that the defect held. A relaxation stops, often at its first step in the second functional, once it is predicted to gain under 4 meV more in the first or 8 meV in the second, and that gain is counted. One that runs out of steps may have up to 50 meV left. The size correction (after Kumagai and Oba) uses a static permittivity of 30 to 51 by axis.", "By these energies the crystal can't form from O₂ at 1000 K and 1 bar (−1.10 eV for O), so, of the growths that its competing phases allow, the one that needs the least of that gas is taken, whether or not it is the best. These energies put the crystal 27 meV per atom above its competing phases of other formulas, which is within the functional's error, so it is taken as level with them, which narrows the chemical potentials' range or fixes them. From its element at 0 K, whatever else that would form, it costs 0.14 eV less.", "Only its likeliest places were calculated, so a lower one may have been missed. Only the nearest neighbours are listed, so longer bonds may be left out."], "caution": "The crystal's structure or ground state is in some doubt; see the notes after the results.", "structure": {"cell": {"a": 6.477, "c": 6.044}, "sites": [["Pd", "4a", 0, 0, 0], ["Ti", "4a", 0, 0, 0.4919], ["O", "8b", 0, 0.305, 0.5038], ["O", "8b", 0, 0.306, 0.99]], "relaxed_in": "r²SCAN", "starting_structure": "a calculated one from the Alexandria database"}, "values": {"host_band_gap_eV": 2.16, "stable_charges": [0], "further_charges_may_be_stable": true, "transition_levels": [], "formation_energy_with_fermi_level_at_valence_band_top_eV": {"0": 2.14}, "formation_energy_with_fermi_level_in_mid_gap_eV": 2.14, "growth_for_these_energies": {"chemical_potentials_from_elements_at_0_K_eV": {"O": -0.14}, "in_equilibrium_with": ["the phases into which the crystal would decompose, in its place", "solid PdO₂ (structure by analogy)", "solid Pd₂O₃ from OQMD"]}}, "ground_state": {"method": "r²SCAN", "program": "our DFT code", "energy_above_hull_meV_per_atom": 27, "magnetic_order": "none"}, "notes_on_the_results": {"notes": ["Aligned by the mean electrostatic potential, HSE06's valence-band top lies 0.95 eV below r²SCAN's, and its conduction-band bottom 0.40 eV above r²SCAN's, whose gap is 0.81 eV with the supercell's settings. Unless it is said below, a deep level stays put while those edges move, so its depth changes by that edge's shift.", "The defect is neutral at every Fermi level, with no level in the gap.", "At a charge of 0, it has 1 O at 1.44 Å.", "No run was made at a positive charge, since the search stops where PBEsol shows no level of the defect's own for more holes, so such a state isn't ruled out.", "The remaining notes are on the crystal's structure and ground state.", "In our tests on compounds of Rh, Ir, Pd, Pt or Au with oxygen or a halogen, so narrow a gap in r²SCAN was typically 45 to 65% narrower than HSE06's, which may itself be too wide."], "on_the_method": {"known_error": "This sort of defect wasn't checked systematically, but donors' levels deeper than 0.1 eV were 0.4 eV from measured ones on average, and anion vacancies' 0.6 eV; formation energies were 0.5 eV off for Schottky and Frenkel pairs, nearly all in halides, and a like calculation of neutral oxygen vacancies was 0.8 eV off."}}, "run_times": {"this_property": ["Our DFT code, r²SCAN single point (12 atoms, 72 k-points): 9 s on 4 vCPUs (Intel Xeon).", "Our DFT code, HSE06 single point with band energies (12 atoms, 5×5×5 k-mesh, bands at 5 k-points): 54 s on 16 vCPUs (Intel Xeon).", "Our DFT code, r²SCAN single point with band energies (12 atoms, 192 k-points, bands at 4 k-points): 11 s on 4 vCPUs (Intel Xeon).", "Our DFT code, r²SCAN DFPT Γ-point phonons, permittivity and Born charges with their ground state (12 atoms, 192 k-points, further k-points of its own for the field's response): 56 s on 16 vCPUs (Intel Xeon).", "pydefect, finite-size charge corrections, 3 runs: 2 s each on 4 vCPUs, summing to 6 s.", "Its runs, timed or not, include those on the perfect crystal, and any on an element, but not those behind its hull of competing phases."]}}